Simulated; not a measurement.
{"formula": "ScAuGe", "space_group": "Pnma", "property": "relaxed structure and formation energy", "method": {"name": "r²SCAN", "program": "our DFT code", "known_error": "On alloys and other crystals with few anions or none in our tests, it missed measured formation enthalpies by 0.05 eV per atom and volumes by 1.5% on average. Its competing phases and elements may have used any of our builds. Put on one zero, their energies agreed within 0.13 meV per atom in nine of ten, but about one magnetic run in fifty ended in another state."}, "notes": ["A learned potential took the relaxation's first steps, and DFT finished it. No distortion of lower symmetry was looked for, except any that an order of spins or orbitals brings, so the crystal may be unstable against one.", "The values with spin–orbit coupling rest on a further run, with no atom moved. All the others leave it out. In our tests on six compounds, our DFT code and VASP differed by 0.01 eV per atom on average in the coupling's effect on the formation energy.", "The hull is built from a list of measured and predicted phases of these elements, in the same method. Most of those were relaxed by a learned potential and then loosely by DFT, which in a few left the potential's cell as it was.", "In our tests the cohesive energies of 22 transition metals missed by 0.4 eV per atom on average, and a compound carries its elements' errors in proportion.", "The formation energy is relative to hcp Sc (ferromagnetic in r²SCAN, unlike the real metal; the moments lower that metal by about 40 meV per Sc atom), fcc Au and diamond Ge."], "caution": "Some of these results are doubtful; see the notes after them.", "structure": {"cell": {"a": 6.81, "b": 4.095, "c": 7.821}, "sites": [["Sc", "4c", 0.0295, 0.25, 0.1844], ["Au", "4c", 0.1482, 0.25, 0.5613], ["Ge", "4c", 0.2399, 0.25, 0.8783]], "relaxed_in": "r²SCAN", "before_relaxation": {"source": "a calculated one from the Open Quantum Materials Database", "space_group": "Pnma", "cell": {"a": 6.816, "b": 4.133, "c": 7.903}, "sites": [["Sc", "4c", 0.0283, 0.25, 0.1835], ["Au", "4c", 0.1507, 0.25, 0.5612], ["Ge", "4c", 0.2418, 0.25, 0.8778]]}}, "values": {"formation_energy_eV_per_atom": -0.759, "energy_above_hull_meV_per_atom": 27, "cohesive_energy_eV_per_atom": 4.54, "band_gap_eV": 0.0, "states_at_fermi_level_per_eV_per_atom": 0.12, "unenhanced_sommerfeld_coefficient_mJ_per_K2_per_mol_of_atoms": 0.29, "density_g_per_cm3": 9.58, "volume_Å3_per_atom": 18.18, "magnetic_order": "none", "formation_energy_with_spin_orbit_eV_per_atom": -0.777, "band_gap_with_spin_orbit_eV": 0.0, "states_at_fermi_level_with_spin_orbit_per_eV_per_atom": 0.12, "dimensions_of_bonding": 3, "is_polar": false, "nearest_neighbours_Å": {"Au–Ge": 2.56, "Sc–Ge": 2.79}, "neighbours": {"Sc": "5 Ge (3 at 2.79 and 2 at 2.99 Å), 6 Au at 3.06 to 3.23 Å and 4 Sc at 3.56 Å", "Au": "4 Ge (1 at 2.56, 2 at 2.61 and 1 at 2.82 Å), 2 Au at 3.03 Å and 6 Sc at 3.06 to 3.23 Å [distorted cuboctahedron]", "Ge": "4 Au (1 at 2.56, 2 at 2.61 and 1 at 2.82 Å) and 5 Sc (3 at 2.79 and 2 at 2.99 Å)"}, "shortest_distances_of_other_pairs_Å": {"Ge–Ge": 3.95}, "lowest_mixture_of_other_formulas": [{"formula": "ScAu2", "space_group": "I4/mmm", "share_of_atoms": 0.5, "formation_energy_eV_per_atom": -0.874, "structure_is_from": "the Materials Project"}, {"formula": "ScGe", "space_group": "Cmcm", "share_of_atoms": 0.333, "formation_energy_eV_per_atom": -0.895, "structure_is_from": "the Materials Project"}, {"formula": "Ge", "share_of_atoms": 0.167}], "energy_above_that_mixture_meV_per_atom": -24}, "measured": ["Measured on ScGeAu (P63mc): volume 18.34 Å³/atom (diffraction)."], "notes_on_the_results": {"notes": ["The states at the Fermi level are averaged over about 0.1 eV. Its bands overlap so little that this average may be what gives it most of them, so they and the Sommerfeld coefficient are only rough.", "The crystal lies 27 meV per atom above another structure of this formula, a measured one (COD 1510169) in space group P6_3mc. That structure has a formation energy of −0.786 eV per atom and 18.6 Å³ per atom, and is listed with 6 atoms in its primitive cell. On its own mesh of k-points, that structure's gap is zero in r²SCAN.", "No lower state came from starting with parallel spins.", "It has no gap, as the valence and conduction bands overlap, by at least 0.16 eV.", "With spin–orbit coupling it has no gap, as the valence and conduction bands overlap by at least 0.15 eV. Without it there is none, as they overlap by at least 0.16 eV. The two overlaps come from different k-points, so a change in them needn't all be the coupling's.", "Its bands, in r²SCAN, touch or overlap only slightly, and that functional can close a real gap."]}, "run_times": {"relaxation_and_ground_state": ["The learned potential PET-MAD, first guess at the structure, which DFT may not use (12 atoms): 11 s on 4 vCPUs (AMD EPYC).", "Our DFT code, r²SCAN single point, 4 runs (12 atoms): from 16 s (160 k-points, light settings) to 33 s (160 k-points, spin-polarised, light settings) on 4 vCPUs (Intel Xeon), summing to 99 s.", "Our DFT code, r²SCAN single point (12 atoms, 420 k-points): 8 s on 16 vCPUs (AMD EPYC).", "Our DFT code, r²SCAN relaxation (12 atoms, 168 k-points, 6 steps): 14 s on 16 vCPUs (Intel Xeon).", "Our DFT code, r²SCAN single point with band energies, 2 runs (12 atoms, 224 k-points): 20 s (bands at 198 k-points) and 43 s (bands at 602 k-points) on 16 vCPUs (Intel Xeon).", "Our DFT code, r²SCAN single point with band energies, 2 runs (12 atoms, 224 k-points): 24 s (bands at 7 k-points) and 25 s (bands at 36 k-points) on 4 vCPUs (Intel Xeon).", "Our DFT code, r²SCAN single point with density of states (12 atoms, 108 k-points, 864-point k-mesh for the density of states): 9 s on 16 vCPUs (AMD EPYC).", "Our DFT code, r²SCAN+SOC single point with density of states (12 atoms, 108 k-points, 864-point k-mesh for the density of states): 72 s on 16 vCPUs (Intel Xeon).", "Our DFT code, r²SCAN+SOC single point with band energies (12 atoms, 108 k-points, bands at 14 k-points): 19 s on 16 vCPUs (Intel Xeon).", "Together these used 60 vCPU-minutes."]}}